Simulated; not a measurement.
{"formula": "Rb3CeAc2S6", "space_group": "C2/m", "property": "effective masses", "method": {"name": "r²SCAN+rVV10 without spin–orbit coupling or phonons, as the bare bands' conductivity masses, averaged over each edge's carriers at 300 K", "program": "The DFT code and BoltzTraP2 26.3.1"}, "notes": ["A carrier's mass is the harmonic mean over directions.", "The distance to the next band is the least at one k-point, among the states within 0.1 eV of the edge.", "A density-of-states mass is that of one band with both spins which would hold as many carriers.", "Spin–orbit coupling on its heavy atoms can change the masses markedly.", "The moments are held in their order, which a real crystal may have lost at 300 K. Another order, even of nearly the same energy, can halve or double a heavy mass.", "Values are capped at 50 mₑ. A heavier mass is only rough, and the interpolation's noise can make it far too light.", "Coordinates of k are in the reciprocal axes of the conventional cell.", "The remaining notes are on the crystal's structure and ground state.", "r²SCAN leaves the 4f electron of trivalent Ce at the Fermi level, which can make an insulator a metal. A partly filled 4f shell has several states in r²SCAN, and a calculation can end in one that is up to 0.1 eV per atom above the lowest.", "r²SCAN+rVV10 can choose the wrong magnetic order, or give one to a crystal that really has none."], "caution": "Some of these results are doubtful; see the notes after them.", "structure": {"cell": {"a": 7.573, "b": 13.116, "c": 8.024, "beta": 108.35}, "sites": [["Rb", "2a", 0, 0, 0], ["Rb", "4g", 0, 0.3329, 0], ["Ce", "2d", 0, 0.5, 0.5], ["Ac", "4h", 0, 0.1666, 0.5], ["S", "4i", 0.2449, 0, 0.7041], ["S", "8j", 0.2298, 0.3383, 0.7043]], "relaxed_in": "r²SCAN+rVV10", "starting_structure": "a calculated one from the Alexandria database"}, "values": {"electron_mass_mₑ": 11, "electron_masses_by_direction_mₑ": {"at 6° from a": 9.5, "along b": 9.9, "at 6° from the normal to the ab plane": 17}, "electron_density_of_states_mass_mₑ": 7.6, "effective_density_of_conduction_states_at_300_K_per_cm3": 5.3e+20, "conduction_bottom_at": "zone-boundary point k = (0, 1, 0)", "distance_to_the_next_conduction_band_of_its_spin_eV": 0.0, "distance_to_the_conduction_bottom_of_the_other_spin_eV": 0.05, "hole_mass_mₑ": "over 50", "hole_masses_by_direction_mₑ": {"at 5° from [10−1]": "over 50", "along b": "over 50", "at 8° from [101]": "over 50"}, "hole_density_of_states_mass_mₑ": 19, "effective_density_of_valence_states_at_300_K_per_cm3": 2e+21, "valence_top_at": "Γ", "distance_to_the_next_valence_band_of_its_spin_eV": 2.03, "distance_to_the_valence_top_of_the_other_spin_eV": 2.01}, "ground_state": {"method": "r²SCAN+rVV10", "program": "dft", "energy_above_hull_meV_per_atom": 4, "magnetic_order": "ferromagnetic", "kind_of_order_is_decided_in_this_method": false}, "notes_on_the_results": {"notes": ["The valence band comes within 0.02 eV of its top at the zone-boundary point k = (0, 1, 0) too.", "Holes, whose edge lies at Γ: 1200 mₑ at 5° from [10−1], 1700 along b and 1800 at 8° from [101], with a harmonic mean of 1500. Their band comes within 0.02 eV of that edge at the zone-boundary point k = (0, 1, 0), where the gap counts as direct. Their density-of-states mass, that of one band with both spins which would hold as many carriers as all their valleys do, is 18.8 mₑ. At the edge's own wavevector, the next band of its spin lies 2.03 eV lower. Among the states within 0.1 eV of the edge, that vertical distance is no smaller. The other spin's edge lies about 2.01 eV lower.", "The gap of these bands, 1.05 eV, is well under HSE06's, 3.24, so their edges may be other states than the real ones, or have other shapes.", "The conduction band may be cerium's 4f, which r²SCAN misplaces.", "The remaining notes are on the crystal's structure and ground state.", "The magnetic order is undecided, since the lowest states are too close to rank with confidence. The spins lie 7.6 Å or more apart and hardly couple, so they would be paramagnetic at all but the lowest temperatures.", "Beside the open 4f shell of trivalent Ce, the gap in r²SCAN+rVV10 usually opens at the 4f levels, and one of this size was typically a third of HSE06's in our tests."], "on_the_method": {"known_error": "We have no test on magnets or on bands as narrow as its electrons' and holes', whose masses depend strongly on the functional, and whose real carriers often hop as small polarons."}}, "run_times": {"this_property": ["r²SCAN+rVV10 single point with band energies, 6 runs (12 atoms, 108 k-points, spin-polarised): from 42 s (bands at 55 k-points) to 1.7 min (bands at 262 k-points) on 16 vCPUs, summing to 7.5 min.", "BoltzTraP2, band interpolation and Boltzmann transport (12 atoms, 10 bands, 568 irreducible k-points): 26 s on 4 vCPUs (AMD EPYC).", "Together these used 2.0 vCPU-hours."]}}